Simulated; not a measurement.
{"formula": "Ba2N2Se", "space_group": "C2/c", "property": "a calculation that gave no result", "of": {"calculation": "magnetocrystalline anisotropy", "settings": {"functional": "r2SCAN", "self-consistent": false}}, "method": {"name": "magnetocrystalline anisotropy, for the crystal as relaxed in r²SCAN+rVV10", "program": "dft"}, "notes": ["The remaining notes are on the crystal's structure and ground state.", "r²SCAN+rVV10 can choose the wrong magnetic order, or give one to a crystal that really has none."], "caution": "The crystal's structure or ground state is in some doubt; see the notes after the results.", "structure": {"cell": {"a": 15.102, "b": 4.491, "c": 7.69, "beta": 102.4}, "sites": [["Ba", "8f", 0.1334, 0.2144, 0.138], ["N", "8f", 0.2287, 0.3523, 0.5253], ["Se", "4e", 0, 0.7186, 0.25]], "relaxed_in": "r²SCAN+rVV10", "starting_structure": "a calculated one from the Alexandria database"}, "ground_state": {"method": "r²SCAN+rVV10", "program": "dft", "energy_above_hull_meV_per_atom": 45, "magnetic_order": "antiferromagnetic"}, "notes_on_the_results": {"notes": ["The anisotropy is not settled, since second variation couldn't be solved, and self-consistent runs alone aren't made for an order of so low a symmetry. The finest k-mesh has 36 points, with a smearing of 0.05 eV.", "The remaining notes are on the crystal's structure and ground state.", "In its magnetic order, a distortion shifts atoms by up to 0.01 Å, which is averaged out in the structure that is given.", "Where a spin is spread over several atoms, as here, the gap in r²SCAN+rVV10 was typically about half of HSE06's in our tests."]}, "run_times": {"this_calculation": ["r²SCAN single point with force-theorem magnetic anisotropy, stopped by an error (20 atoms, 36 k-points, spin-polarised): 3.6 min on 16 vCPUs (Intel Xeon).", "r²SCAN single point (20 atoms, 36 k-points, spin-polarised): 10 s on 16 vCPUs (AMD EPYC).", "pymatgen, Ewald sums of magnetic dipoles: 1 s on 4 vCPUs (AMD EPYC).", "Together these used 60 vCPU-minutes."]}}